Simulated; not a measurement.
{"material": "amorphous SiO₂/largely crystalline HfO₂ with an oxide layer of 50% P and 50% Y", "family": "dipole layers between amorphous silica and largely crystalline hafnia", "design": {"dopant": "P", "codopant": "Y", "share": 50}, "added_cations_1e14_per_cm2": {"P": 3.63, "Y": 3.63}, "method": "Learned potentials made this structure. NEP89 quenched the two films, and PET-MAD relaxed them, and then, with every mass set to 25 u, melted the middle of the stack at 5000 K, held it at 3200 K for 4.5 ps, cooled it to 1400 K in 9 ps and then to 100 K, and relaxed it. r²SCAN at 500 eV (PAW, Γ point, dipole correction) then relaxed it for up to 12 steps, towards 0.12 eV/Å. Atoms tagged 0 stayed where the potentials put them, and those tagged 2 moved as one body. A threshold shift is the vacuum step of a blank, which is the same stack with a layer of HfO₂, less this stack's. In trials with P alone, no chain of bonds joined the silica to the hafnia in 3 of 16 cells. The shift of such a cell is that of two separate faces with the oxide between them, and not of a bonded gate stack.", "check_against_measurements": "This method missed its check: for six elements, differences between mean shifts were 0.32 V off, where 0.25 was allowed and predicting no change gives 0.44. That supports a large change's direction, and not its size. The other quantities are unchecked. No measured shift was compared for P. Measured with Y alone, in other stacks: −0.14 V for 0.1 nm of its oxide, and −0.22 V for 0.7 nm (Zheng et al., IEEE Transactions on Electron Devices, 2022).", "limits": "There is no silicon channel, gate metal or fixed charge, and the layer was put at the interface by hand. The potentials have no explicit long-range electrostatics. PET-MAD's energies favour large dipoles more than r²SCAN's do, so it probably exaggerates differences between layers. The slab's free faces can set its gap.", "note": "This is one small glass. Its step scatters by about 0.8 V from glass to glass, so only the mean of many is a prediction. A state's shares are as the DFT code divides it among the atoms, and another division would give other shares.", "caution": "Some of these results are doubtful; see the notes after them.", "zero_of_the_shifts": "The blank only adds HfO₂ to HfO₂, which should shift nothing, yet its vacuum step lies 0.26 ± 0.05 V from that of the stack with no layer, for an unknown cause. So the zero of these shifts is unsure by about that much, and those from the blank were mostly more negative than the measured ones.", "threshold_shift_of_all_cells_V": {"mean": -0.352, "standard_error": 0.103, "cells": 126, "mean_from_the_stack_with_no_layer": -0.091}, "r2SCAN": {"vacuum_step_hafnia_less_silica_eV": -1.198, "slab_gap_eV": 4.201, "highest_filled_state_shares": {"O": 0.96, "Si": 0.01, "Hf": 0.02, "P": 0.0, "Y": 0.0}, "lowest_empty_state_shares": {"O": 0.4, "Si": 0.0, "Hf": 0.6, "P": 0.0, "Y": 0.0}, "threshold_shift_V": 0.182, "largest_force_left_eV_per_angstrom": 0.164, "dopants": {"P": {"effective_coordination_number": 3.92, "oxygen_bond_angstrom": 1.536, "share_of_its_oxygens_on_Si": 0.0, "share_of_its_oxygens_on_Hf": 0.62}, "Y": {"effective_coordination_number": 4.49, "oxygen_bond_angstrom": 2.23, "share_of_its_oxygens_on_Si": 0.27, "share_of_its_oxygens_on_Hf": 0.4}}, "Si_O_Si_bridges": 45, "oxygens_on_one_Si": 6, "O_O_bonds": 0}, "structure_from_the_learned_potentials": {"cell_angstrom": [10.5, 10.5, 30.0], "elements": "O Si O O O Si Si Si Si O O Si O O O O Si O O O O O O Si O Si O O O O O Si O O O O Si O O Si O O Si O Si Si O O O Si Si Si Si O Si Si O Si O O O Si Si O O O O O O O O O O Hf O O O Hf Hf Hf O O O Hf O O O O Hf Hf Hf Hf O Hf Hf O O O O O Hf Hf O O O Hf Hf Hf O O O O O O O Hf O O O O O O O Hf O O Hf Hf Hf O O Hf O O O O Hf O O O O O O Hf P O Y Y O Y P O O O O O O O O O P O O P Y O O O", "tags": "100111011111110000011000110101110111101010111000010100011101000001110001222211122121211111112122112221212221222211121112211212122111221122112212111111111111111111111111", "positions_angstrom": [[2.742, 9.208, 12.417], [4.524, 10.298, 5.94], [1.972, 4.996, 6.486], [3.426, 10.439, 10.09], [1.325, 4.962, 10.739], [4.385, 5.829, 12.117], [3.104, 3.962, 7.056], [1.183, 8.193, 16.029], [7.846, 10.048, 12.358], [0.71, 8.769, 10.323], [5.689, 6.771, 11.87], [10.394, 10.05, 10.971], [3.354, 1.384, 12.406], [5.534, 2.264, 11.51], [4.598, 0.019, 7.578], [3.506, 0.895, 5.277], [0.924, 6.164, 6.951], [7.426, 4.479, 6.333], [9.435, 8.549, 8.65], [0.993, 7.07, 12.568], [7.665, 1.006, 11.628], [1.912, 10.171, 6.881], [0.801, 6.593, 8.52], [9.848, 1.529, 6.284], [10.407, 7.146, 16.006], [6.287, 7.69, 10.624], [3.828, 8.836, 5.716], [7.564, 2.983, 13.277], [4.62, 3.964, 6.389], [3.499, 6.687, 13.133], [3.732, 5.812, 10.636], [10.442, 7.602, 9.477], [3.237, 8.404, 8.234], [4.369, 4.252, 12.648], [7.431, 10.113, 13.917], [2.135, 7.99, 14.746], [2.696, 0.128, 11.572], [7.57, 10.186, 7.533], [1.104, 3.095, 14.554], [2.565, 8.672, 6.76], [9.303, 0.153, 9.906], [9.697, 3.078, 6.691], [4.08, 2.778, 11.88], [7.214, 8.789, 11.443], [2.348, 7.805, 13.174], [2.15, 1.126, 6.16], [9.974, 0.565, 7.597], [9.91, 5.659, 6.567], [6.497, 2.114, 6.92], [2.796, 4.636, 10.065], [7.138, 0.727, 6.35], [7.094, 2.536, 11.824], [8.919, 4.444, 7.039], [8.658, 4.427, 8.657], [4.135, 9.626, 8.863], [7.293, 4.786, 9.514], [5.342, 8.657, 9.639], [0.303, 5.833, 11.67], [6.092, 4.233, 8.535], [1.12, 0.533, 11.369], [2.488, 2.455, 7.056], [8.942, 10.105, 8.415], [6.124, 3.7, 6.992], [1.508, 7.546, 6.277], [8.492, 1.073, 5.505], [7.033, 6.416, 9.791], [7.446, 3.8, 10.8], [9.82, 6.621, 10.616], [3.309, 4.565, 8.521], [6.03, 0.002, 5.404], [0.724, 1.404, 5.427], [3.149, 3.163, 10.618], [3.628, 2.777, 22.905], [5.378, 3.894, 23.187], [0.131, 5.304, 22.705], [5.371, 5.264, 24.656], [1.828, 4.093, 21.012], [7.059, 5.15, 20.542], [5.584, 8.319, 19.346], [7.13, 1.311, 24.296], [7.128, 0.054, 22.714], [9.102, 1.427, 21.032], [1.876, 0.014, 24.668], [3.452, 5.348, 20.531], [7.125, 8.028, 22.897], [2.024, 9.44, 21.018], [0.304, 9.244, 19.084], [7.268, 7.377, 15.191], [0.058, 0.596, 16.942], [0.192, 0.276, 20.59], [0.139, 5.352, 20.525], [9.918, 5.453, 17.262], [3.616, 5.304, 22.705], [1.795, 2.798, 19.104], [8.881, 3.892, 23.19], [8.874, 5.267, 24.657], [3.381, 4.234, 18.87], [5.164, 9.29, 21.078], [8.883, 0.015, 24.666], [5.378, 0.015, 24.67], [5.375, 9.145, 23.197], [2.11, 8.215, 19.353], [3.625, 0.053, 22.713], [6.668, 2.672, 16.774], [0.13, 2.777, 22.907], [3.621, 6.556, 24.29], [1.878, 3.895, 23.193], [8.866, 8.513, 18.944], [0.129, 0.055, 22.709], [0.124, 8.029, 22.9], [5.382, 2.457, 24.716], [1.87, 7.708, 24.72], [8.986, 9.335, 20.908], [6.601, 3.998, 18.861], [5.264, 4.519, 21.082], [3.629, 1.308, 24.296], [3.989, 7.06, 19.554], [6.977, 7.011, 19.962], [7.7, 1.716, 18.796], [1.88, 2.457, 24.723], [5.376, 7.705, 24.718], [8.852, 4.433, 21.015], [3.281, 3.618, 15.778], [7.123, 6.558, 24.286], [2.043, 1.483, 20.673], [7.12, 5.303, 22.701], [3.847, 0.469, 20.701], [8.876, 9.145, 23.193], [0.13, 1.306, 24.297], [8.877, 9.859, 17.387], [1.95, 7.844, 17.412], [7.377, 0.621, 20.622], [7.132, 2.778, 22.902], [8.871, 7.707, 24.717], [5.525, 1.442, 20.789], [0.292, 1.37, 18.858], [1.874, 9.145, 23.193], [3.623, 8.028, 22.906], [9.849, 6.639, 19.159], [5.948, 5.728, 16.622], [1.874, 5.265, 24.667], [8.879, 2.458, 24.723], [2.415, 0.102, 16.996], [0.124, 6.559, 24.29], [1.757, 3.536, 15.847], [1.731, 6.645, 20.54], [9.179, 6.762, 14.243], [4.835, 3.976, 17.196], [0.482, 9.609, 15.754], [7.334, 0.266, 16.015], [3.738, 0.346, 17.636], [9.482, 9.683, 12.275], [3.84, 9.719, 18.86], [7.1, 9.646, 19.242], [9.901, 5.105, 12.789], [8.108, 6.824, 17.481], [3.671, 1.632, 18.55], [0.485, 4.354, 18.851], [1.184, 4.881, 16.339], [8.78, 3.778, 17.748], [7.51, 3.005, 18.036], [5.004, 0.303, 16.832], [6.028, 8.131, 17.286], [6.816, 6.984, 16.594], [9.38, 3.259, 14.302], [9.218, 1.506, 15.79], [9.026, 5.031, 15.449], [1.375, 2.502, 16.97]]}, "structure_after_r2SCAN": {"cell_angstrom": [10.5, 10.5, 30.0], "elements": "O Si O O O Si Si Si Si O O Si O O O O Si O O O O O O Si O Si O O O O O Si O O O O Si O O Si O O Si O Si Si O O O Si Si Si Si O Si Si O Si O O O Si Si O O O O O O O O O O Hf O O O Hf Hf Hf O O O Hf O O O O Hf Hf Hf Hf O Hf Hf O O O O O Hf Hf O O O Hf Hf Hf O O O O O O O Hf O O O O O O O Hf O O Hf Hf Hf O O Hf O O O O Hf O O O O O O Hf P O Y Y O Y P O O O O O O O O O P O O P Y O O O", "tags": "100111011111110000011000110101110111101010111000010100011101000001110001222211122121211111112122112221212221222211121112211212122111221122112212111111111111111111111111", "positions_angstrom": [[2.879, 9.13, 12.226], [4.524, 10.298, 5.94], [1.972, 4.996, 6.486], [3.435, 10.496, 10.028], [1.133, 4.84, 10.549], [4.353, 5.765, 12.084], [3.104, 3.962, 7.056], [0.781, 8.461, 15.458], [7.805, 10.053, 12.193], [0.764, 8.811, 10.258], [5.691, 6.629, 11.73], [10.433, 10.06, 10.935], [3.431, 1.335, 12.372], [5.451, 2.284, 11.167], [4.598, 0.019, 7.578], [3.506, 0.895, 5.277], [0.924, 6.164, 6.951], [7.426, 4.479, 6.333], [9.435, 8.549, 8.65], [1.226, 6.941, 12.241], [7.528, 0.934, 11.375], [1.912, 10.171, 6.881], [0.801, 6.593, 8.52], [9.848, 1.529, 6.284], [9.97, 7.49, 15.258], [6.272, 7.629, 10.544], [3.828, 8.836, 5.716], [7.311, 2.796, 13.169], [4.62, 3.964, 6.389], [3.626, 6.68, 13.185], [3.527, 5.791, 10.692], [10.476, 7.644, 9.443], [3.237, 8.404, 8.234], [4.396, 4.179, 12.55], [7.347, 10.15, 13.712], [1.979, 8.106, 14.457], [2.741, 0.104, 11.528], [7.57, 10.186, 7.533], [0.855, 3.169, 13.928], [2.565, 8.672, 6.76], [9.347, 0.181, 9.884], [9.697, 3.078, 6.691], [4.046, 2.738, 11.763], [7.245, 8.646, 11.429], [2.426, 7.748, 12.982], [2.15, 1.126, 6.16], [9.974, 0.565, 7.597], [9.91, 5.659, 6.567], [6.497, 2.114, 6.92], [2.673, 4.597, 10.027], [7.138, 0.727, 6.35], [6.978, 2.466, 11.651], [8.919, 4.444, 7.039], [8.658, 4.427, 8.657], [4.135, 9.626, 8.863], [7.297, 4.778, 9.492], [5.341, 8.654, 9.634], [0.265, 5.833, 11.52], [6.092, 4.233, 8.535], [1.158, 0.507, 11.395], [2.488, 2.455, 7.056], [8.942, 10.105, 8.415], [6.124, 3.7, 6.992], [1.508, 7.546, 6.277], [8.492, 1.073, 5.505], [7.055, 6.413, 9.699], [7.456, 3.802, 10.784], [9.777, 6.717, 10.554], [3.309, 4.565, 8.521], [6.03, 0.002, 5.404], [0.724, 1.404, 5.427], [3.007, 3.131, 10.605], [3.333, 3.313, 22.27], [5.083, 4.43, 22.551], [-0.164, 5.84, 22.069], [5.076, 5.801, 24.02], [1.526, 4.59, 20.383], [6.769, 5.627, 19.904], [5.274, 8.792, 18.731], [6.836, 1.847, 23.66], [6.833, 0.59, 22.078], [8.76, 1.909, 20.35], [1.582, 0.55, 24.032], [3.149, 5.833, 19.895], [6.83, 8.564, 22.261], [1.734, 9.943, 20.398], [-0.012, 9.732, 18.516], [6.665, 7.564, 14.58], [-0.151, 0.862, 16.406], [-0.116, 0.782, 19.967], [-0.164, 5.813, 19.876], [9.506, 5.903, 16.615], [3.321, 5.841, 22.069], [1.483, 3.279, 18.464], [8.586, 4.428, 22.554], [8.58, 5.803, 24.021], [3.084, 4.694, 18.261], [4.905, 9.819, 20.449], [8.588, 0.551, 24.03], [5.083, 0.551, 24.034], [5.08, 9.681, 22.561], [1.798, 8.684, 18.762], [3.33, 0.589, 22.077], [6.402, 3.165, 16.13], [-0.165, 3.314, 22.272], [3.326, 7.092, 23.654], [1.583, 4.431, 22.557], [8.539, 8.937, 18.381], [-0.165, 0.591, 22.073], [-0.171, 8.565, 22.264], [5.087, 2.994, 24.08], [1.575, 8.244, 24.084], [8.643, 9.83, 20.311], [6.324, 4.368, 18.3], [4.969, 5.04, 20.446], [3.334, 1.844, 23.66], [3.669, 7.557, 18.958], [6.678, 7.498, 19.354], [7.352, 2.061, 18.069], [1.586, 2.993, 24.088], [5.081, 8.241, 24.082], [8.554, 4.912, 20.398], [2.898, 4.152, 15.147], [6.828, 7.094, 23.65], [1.748, 1.986, 20.052], [6.826, 5.84, 22.065], [3.549, 0.982, 20.067], [8.581, 9.682, 22.557], [-0.165, 1.842, 23.661], [8.642, 10.181, 16.801], [1.345, 8.082, 16.935], [7.05, 1.066, 19.978], [6.837, 3.315, 22.267], [8.576, 8.244, 24.081], [5.224, 1.957, 20.135], [-0.007, 1.845, 18.249], [1.579, 9.682, 22.558], [3.328, 8.564, 22.27], [9.453, 7.066, 18.561], [5.468, 6.165, 16.303], [1.58, 5.802, 24.031], [8.584, 2.994, 24.087], [2.104, 0.448, 16.448], [-0.171, 7.096, 23.654], [1.411, 3.823, 15.174], [1.402, 7.13, 19.921], [8.56, 7.096, 13.613], [4.478, 4.306, 16.599], [0.245, 9.923, 15.118], [7.074, 0.724, 15.603], [3.438, 0.786, 17.024], [9.439, 9.654, 12.175], [3.571, 10.192, 18.252], [6.79, 10.101, 18.568], [9.705, 5.287, 12.586], [7.711, 7.272, 16.857], [3.373, 2.098, 17.897], [0.222, 4.864, 18.179], [0.546, 5.068, 15.492], [8.513, 4.166, 17.203], [7.216, 3.423, 17.421], [4.68, 0.787, 16.19], [5.658, 8.615, 16.667], [6.36, 7.375, 16.049], [9.104, 3.62, 14.022], [9.003, 1.857, 15.388], [8.416, 5.448, 14.946], [1.165, 2.864, 16.384]]}, "notes_on_the_results": {"known_limit": "The melt's height was fixed by an assumed volume for each oxide, mostly near its crystal's, so the added thickness largely repeats that input, and says little about which volumes suit a glass. Also, the blank's own HfO₂ opens about two Si–O–Si bridges a cell, and leaves about four more oxygens on one Si, so a gain in bridges against the blank needn't mean that a layer makes any. "}, "run_times": ["melt and quench of 2 cells with the learned potential PET-MAD, 64 runs (168 atoms): 2,067 to 4,628 s each on 4 vCPUs (AMD EPYC, Intel Xeon).", "r²SCAN relaxation, 128 runs (168 atoms): 126 to 1,154 s each on 16 vCPUs (AMD EPYC, Intel Xeon).", "HSE06 single point, 4 runs (168 atoms): 426 to 1,003 s each on 16 vCPUs (AMD EPYC, Intel Xeon)."]}